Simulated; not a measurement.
{"formula": "K3CeSc3Se8", "space_group": "R-3m", "property": "spin–orbit splittings at the band edges", "method": {"name": "r²SCAN with spin–orbit coupling", "program": "dft", "known_error": "In our tests on 11 semiconductors with no atom heavier than tellurium, r²SCAN's split-off energies were typically 5% under the measured ones (in Carrier and Wei, arXiv:cond-mat/0403409), while its gaps are usually too narrow, and its spin splittings have had only one test against measurement (Sakano et al., arXiv:1205.3005)."}, "notes": ["The bands, and so the gap, were made self-consistent with spin–orbit coupling, with no atom moved.", "The crystal has an inversion, which with time reversal keeps every level twofold, so no band's spins are split.", "Coordinates of k are in the reciprocal axes of the conventional cell.", "The remaining notes are on the crystal's structure and ground state.", "r²SCAN leaves the 4f electron of trivalent Ce at the Fermi level, which can make an insulator a metal. A partly filled 4f shell has several states in r²SCAN, and a calculation can end in one that is up to 0.1 eV per atom above the lowest."], "caution": "Some of these results are doubtful; see the notes after them.", "structure": {"cell": {"a": 7.977, "c": 22.775}, "sites": [["K", "9d", 0.5, 0, 0.5], ["Ce", "3a", 0, 0, 0], ["Sc", "9e", 0.5, 0, 0], ["Se", "6c", 0, 0, 0.268], ["Se", "18h", 0.1597, 0.8403, 0.5997]], "relaxed_in": "r²SCAN+rVV10", "starting_structure": "a calculated one from the Alexandria database"}, "values": {"r²SCAN_gap_without_the_coupling_eV": 1.03, "r²SCAN_gap_with_the_coupling_eV": 0.88, "valence_top_at": "Γ", "conduction_bottom_at": "zone-boundary point k = (0, 0.5, 1)", "valence_spin_splitting_meV": 0, "valence_spin_splitting_coefficient_α_eV_Å": 0, "conduction_spin_splitting_meV": 0, "conduction_spin_splitting_coefficient_α_eV_Å": 0}, "ground_state": {"method": "r²SCAN+rVV10", "program": "dft", "energy_above_hull_meV_per_atom": 27, "magnetic_order": "none"}, "notes_on_the_results": {"notes": ["Without the coupling, the valence edge at Γ has three levels within 449 meV. With it, the second pair of levels there lies 155 meV lower than the first, and the third 591 meV lower. The closest fit to one threefold level has a split-off energy of 288 meV. That doesn't count as a value, since levels so far apart may be unrelated, and fit by chance.", "Without the coupling, the conduction edge isn't a threefold level that lies clear of the other bands, so it gets no split-off energy.", "The remaining notes are on the crystal's structure and ground state.", "At its size, the gap in r²SCAN+rVV10 is typically 20 to 40% too narrow, by our tests, and can be under half the real one.", "Its Ce comes out tetravalent, with no moment, which is doubtful in a compound without N, O, F or Cl: in our tests Ce was trivalent in all 30 such compounds that had a gap and a measured structure, though most of their formulas ask for that. So the real crystal, if it exists, may have moments on Ce, and then a narrower gap or none, whatever the method's usual error."]}, "run_times": {"this_property": ["r²SCAN single point, 2 runs (15 atoms): 8 s (25 k-points) and 14 s (100 k-points) on 4 vCPUs (Intel Xeon).", "r²SCAN single point with band energies (15 atoms, 25 k-points, bands at 39 k-points): 9 s on 16 vCPUs (Intel Xeon).", "r²SCAN single point with band energies (15 atoms, 25 k-points, bands at 24 k-points): 31 s on 4 vCPUs (Intel Xeon).", "r²SCAN+SOC single point with band energies (15 atoms, 25 k-points, with a search for the band edges over many further k-points): 17 s on 16 vCPUs (Intel Xeon).", "Together these used 10 vCPU-minutes."]}}